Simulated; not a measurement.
{"formula": "Ba3Te2S", "space_group": "Immm", "property": "orbital make-up of the electronic states", "method": {"name": "r²SCAN+rVV10, with Löwdin's projections of the states", "program": "our DFT code", "known_error": "In our tests on 61 crystals, our DFT code and VASP agreed within 0.05 eV on a centre and 1 point on a share nine times in ten, but another choice of orbitals often changes a share by 10 to 60% of itself, and typically moves a centre by 0.1 eV, or by 0.3 for an early metal's d and 0.7 for a metal's p."}, "notes": ["Our DFT code projects the states on free atoms' orbitals, made orthogonal by Löwdin's method, and our own script averages over energy, so counts and shares are approximate.", "A shell's centre is the mean energy of the middle 80% of its filled states, over all its element's atoms, and its marks are the means around their 10% and 90% points. Its count includes its share of the bonds, so a formally empty shell has one too.", "Energies are from the valence-band top, and states are counted down to −17 eV. A shell may have gaps between its marks, so its centre is a mean and needn't be a level. Weight in a distant band can pull a mark far out, and the centre too.", "The shares of the highest filled and the lowest empty state are means over any states that are degenerate with them. Those within 0.3 eV can differ, since a flatter band nearby can outweigh that state.", "The rest of the states lies in shells that aren't named, such as most elements' outer s, or in no orbital, as between the atoms. Most metals' empty p shells aren't projected on, so their neighbours' counts and shares take in part of that weight.", "The empty d shell of Ba is projected on for the shares, and not for the counts.", "The d shell of Ba is wide enough to take in part of the neighbours' states, so its weight in the filled states can be too high.", "These states are calculated without spin–orbit coupling, which would split Ba 5p and Te 5p.", "The remaining notes are on the crystal's structure and ground state.", "The gap in r²SCAN+rVV10 is typically 20 to 30% too narrow, by our tests.", "With spin–orbit coupling a gap in r²SCAN+rVV10 is usually too narrow, so it needn't be nearer the real one than the gap without."], "caution": "The crystal's structure or ground state is in some doubt; see the notes after the results.", "structure": {"cell": {"a": 4.781, "b": 6.851, "c": 14.483}, "sites": [["Ba", "2a", 0, 0, 0], ["Ba", "4i", 0, 0, 0.3485], ["Te", "4j", 0.5, 0, 0.1707], ["S", "2d", 0.5, 0, 0.5]], "relaxed_in": "r²SCAN+rVV10", "starting_structure": "a calculated one from the Alexandria database"}, "values": {"filled_shells": {"Ba 5p": {"electrons_per_atom": 6.0, "centre_eV": -12.47, "lower_mark_eV": -12.8, "upper_mark_eV": -11.9}, "Te 5s": {"electrons_per_atom": 1.8, "centre_eV": -9.29, "lower_mark_eV": -10.5, "upper_mark_eV": -9.1}, "Te 5p": {"electrons_per_atom": 5.4, "centre_eV": -0.99, "lower_mark_eV": -1.8, "upper_mark_eV": -0.4}, "S 3p": {"electrons_per_atom": 5.5, "centre_eV": -1.33, "lower_mark_eV": -1.9, "upper_mark_eV": -0.9}}, "shares_within_0.3_eV_of_the_valence_band_top_percent": {"Te 5p": 84, "Ba 5d": 7, "S 3p": 6, "the rest": 3}, "shares_within_0.3_eV_of_the_conduction_band_bottom_percent": {"Ba 5d": 95, "Te 5p": 2, "S 3p": 1, "the rest": 3}, "shares_of_the_highest_filled_state_percent": {"Te 5p": 88, "S 3p": 8, "Ba 5d": 2, "the rest": 3}, "shares_of_the_lowest_empty_state_percent": {"Ba 5d": 98, "the rest": 2}}, "ground_state": {"method": "r²SCAN+rVV10", "program": "our DFT code", "energy_above_hull_meV_per_atom": 40, "magnetic_order": "none"}, "notes_on_the_results": {"notes": ["The highest energy at which Ba 5p holds most of the states is −12.24 eV, and the next band begins 1.40 eV above that.", "The remaining notes are on the crystal's structure and ground state.", "Another structure of this formula, one from OQMD in space group P-3m1, lies 12 meV per atom below the crystal."]}, "run_times": {"this_property": ["Our DFT code, r²SCAN+rVV10 single point with density of states, 2 runs (6 atoms, 6×6×6 k-mesh, 12×12×12 k-mesh for the density of states): 25 to 27 s each on 16 vCPUs (AMD EPYC).", "Of these, the runs added for the analysis of the shells (methods run: r²SCAN+rVV10) used 6.7 vCPU-minutes.", "Of these, the runs added for the analysis of the band edges (methods run: r²SCAN+rVV10) used 7.2 vCPU-minutes.", "A calculation may also rest on runs that weren't added for it."]}}